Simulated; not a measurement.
{"formula": "La2NiO4", "space_group": "I4/mmm", "property": "surface energy and band edges", "of": {"face": "(0 0 1)", "termination": "O, with La at 0.52 Å beneath it as cut"}, "method": {"name": "r²SCAN+U (U = 2.4 eV on Ni) on a slab, with HSE06 for the band edges that are marked so", "program": "dft", "known_error": "Magnets with a gap are untested, and on ten faces of other crystals ionisation energies were on average 0.8 eV too low in r²SCAN and 0.4 eV off in HSE06, and up to 1.7 and 1.1 too low. No slab in those tests had a U."}, "notes": ["The slab was started in the crystal's magnetic order, and no other was tried at the face.", "The moments are sizes, for each element's outermost atoms, however deep those lie. Each is within a sphere whose radius is about 0.4 of its atom's shortest bond, so a change in that bond at the face changes the value by that alone.", "The cut breaks 13.2 La–O (2.33 Å) bonds per nm², for the two new faces together.", "With a U, the d or f electrons at a face may have several states, and no other was sought.", "The slab is bare and stoichiometric. A learned potential (PET-OMat) chose its cut and starting positions, from which r²SCAN+U relaxed it, with its middle held. A reconstruction may have been missed.", "The remaining notes are on the crystal's structure and ground state.", "A measured crystal that otherwise matches it is reported with a distortion to a lower symmetry, which the calculated one lacks.", "A real form can lie above another if it is made at high pressure or temperature. DFT can also misrank two forms, as r²SCAN puts rutile above anatase, and hcp Co above bcc.", "In our tests on oxides of divalent Mn or Ni, the gap in r²SCAN with a U was mostly too narrow, by up to 1.8 eV.", "r²SCAN+U can choose the wrong magnetic order, or give one to a crystal that really has none."], "caution": "Some of these results are doubtful; see the notes after them.", "values": {"surface_energy_J_per_m2": 1.3, "ionisation_energy_eV": 3.94, "electron_affinity_eV": 2.2, "ionisation_energy_hse06_eV": 4.47, "electron_affinity_hse06_eV": 1.85, "gap_at_face_eV": 1.73, "tensile_surface_stress_averaged_over_directions_N_per_m": 4.6, "outer_atoms_move_out_from_slab_middle_A": {"O": -0.05}, "moment_within_spheres_of_topmost_atoms_μB": {"Ni": 1.59}, "their_moment_within_spheres_in_the_crystal_μB": {"Ni": 1.6}}, "structure": {"cell": {"a": 3.887, "c": 12.509}, "sites": [["La", "4e", 0, 0, 0.3637], ["Ni", "2a", 0, 0, 0], ["O", "4c", 0, 0.5, 0], ["O", "4e", 0, 0, 0.1776]], "relaxed_in": "r²SCAN+U (U = 2.4 eV on Ni)", "starting_structure": "a calculated one from the Materials Project", "slab": {"atoms": 42, "thickness_A": 18.8, "surface_cell": {"a": 5.5, "b": 5.5, "gamma": 90.0}}}, "ground_state": {"method": "r²SCAN+U", "program": "dft", "energy_above_hull_meV_per_atom": 16, "magnetic_order": "antiferromagnetic"}, "notes_on_the_results": {"notes": ["Relaxed in a learned potential, the crystal itself gains a little by distorting, which may have lowered this surface energy by up to 0.08 J/m².", "The remaining notes are on the crystal's structure and ground state.", "Another structure of this formula, a measured one (COD 1006044) in space group Cmce, lies 6 meV per atom below the crystal."]}, "run_times": {"this_property": ["The learned potential PET-OMat, first guess at the structure, which DFT may not use (14 atoms): 7 s on 4 vCPUs (Intel Xeon).", "The learned potential PET-OMat, screening and relaxations of candidate slabs, 4 runs: from 49 s (at most 96 atoms, 1 face) to 3.5 min (at most 96 atoms, 10 faces) on 16 vCPUs, summing to 9.3 min.", "r²SCAN+U single point, 8 runs (spin-polarised, cell with vacuum): from 74 s (56 atoms, 4 k-points) to 10 min (70 atoms, 9 k-points) on 16 vCPUs, summing to 36 min.", "r²SCAN+U single point, 5 runs (spin-polarised): from 21 s (14 atoms, 4×4×4 k-mesh) to 2.4 min (28 atoms, 16 k-points, cell with vacuum) on 4 vCPUs (AMD EPYC), summing to 5.2 min.", "r²SCAN+U relaxation in a fixed cell, 6 runs (spin-polarised, cell with vacuum): from 81 s (42 atoms, 9 k-points, 3 steps) to 28 min (70 atoms, 9 k-points, 9 steps) on 16 vCPUs (AMD EPYC), summing to 76 min.", "r²SCAN+U single point with band energies, 2 runs (9 k-points, bands at 20 k-points, spin-polarised, cell with vacuum): 8.5 min (84 atoms) and 8.5 min (70 atoms) on 32 vCPUs.", "r²SCAN+U single point with band energies (14 atoms, 36 k-points, bands at 1 k-point, spin-polarised): 11 s on 4 vCPUs (AMD EPYC).", "r²SCAN+U single point with band energies (42 atoms, 16 k-points, bands at 28 k-points, spin-polarised, cell with vacuum): 2.6 min on 16 vCPUs (AMD EPYC).", "HSE06 single point with band energies (14 atoms, 36 k-points, bands at 2 k-points, spin-polarised): 1.9 min on 16 vCPUs (AMD EPYC).", "HSE06 single point, 2 runs (spin-polarised, cell with vacuum): 21 min (28 atoms, 9 k-points) and 34 min (42 atoms, 4 k-points) on 16 vCPUs (AMD EPYC).", "HSE06 single point, unfinished (56 atoms, 4 k-points, spin-polarised, cell with vacuum): 5.0 h on 16 vCPUs (AMD EPYC).", "Together these used 138 vCPU-hours.", "These runs were for 3 cuts of its faces together."]}}